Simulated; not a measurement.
{"material": "amorphous SiO₂/largely crystalline HfO₂ with an oxide layer of Lu", "family": "dipole layers between amorphous silica and largely crystalline hafnia", "design": {"dopant": "Lu", "codopant": null, "share": 50}, "added_cations_1e14_per_cm2": {"Lu": 7.26}, "method": "Learned potentials made this structure. NEP89 quenched the two films, and PET-MAD relaxed them, and then, with every mass set to 25 u, melted the middle of the stack at 5000 K, held it at 3200 K for 4.5 ps, cooled it to 1400 K in 9 ps and then to 100 K, and relaxed it. r²SCAN at 500 eV (PAW, Γ point, dipole correction) then relaxed it for up to 12 steps, towards 0.12 eV/Å. Atoms tagged 0 stayed where the potentials put them, and those tagged 2 moved as one body. The undoped stacks' and crystalline oxides' values were calculated beforehand in the DFT code, with the same PAW files. A threshold shift is the vacuum step of a blank, which is the same stack with a layer of HfO₂, less this stack's.", "check_against_measurements": "This method missed its check: for six elements, differences between mean shifts were 0.32 V off, where 0.25 was allowed and predicting no change gives 0.44. That supports a large change's direction, and not its size. The other quantities are unchecked. No measured shift was compared for Lu.", "limits": "There is no silicon channel, gate metal or fixed charge, and the layer was put at the interface by hand. The potentials have no explicit long-range electrostatics. PET-MAD's energies favour large dipoles more than r²SCAN's do, so it probably exaggerates differences between layers. The slab's free faces can set its gap. The melt's height is fixed by an assumed volume for each oxide, which the added thickness mostly repeats.", "note": "This is one small glass. Its step scatters from glass to glass by 0.6 to 1.2 V, depending on the layer, so only the mean of many is a prediction. A state's shares are as the DFT code divides it among the atoms, and another division would give other shares.", "zero_of_the_shifts": "The blank only adds HfO₂ to HfO₂, which should shift nothing, yet its vacuum step lies 0.26 ± 0.05 V from that of the stack with no layer, for an unknown cause. So the zero of these shifts is unsure by about that much, and those from the blank were mostly more negative than the measured ones. This layer's mean shift is negative from the blank and positive from the stack with no layer, so the calculation doesn't show which way it moves a threshold.", "threshold_shift_of_all_cells_V": {"mean": -0.252, "standard_error": 0.076, "cells": 128, "mean_from_the_stack_with_no_layer": 0.013}, "r2SCAN": {"vacuum_step_hafnia_less_silica_eV": -0.104, "slab_gap_eV": 3.837, "highest_filled_state_shares": {"O": 0.95, "Si": 0.0, "Hf": 0.04, "Lu": 0.01}, "lowest_empty_state_shares": {"O": 0.62, "Si": 0.1, "Hf": 0.04, "Lu": 0.25}, "threshold_shift_V": -1.48, "largest_force_left_eV_per_angstrom": 0.077, "dopants": {"Lu": {"effective_coordination_number": 5.13, "oxygen_bond_angstrom": 2.204, "share_of_its_oxygens_on_Si": 0.43, "share_of_its_oxygens_on_Hf": 0.63}}, "Si_O_Si_bridges": 42, "oxygens_on_one_Si": 12, "O_O_bonds": 0}, "structure_from_the_learned_potentials": {"cell_angstrom": [10.5, 10.5, 29.0], "elements": "O O Si O O O O Si O O O Si O O O Si O Si Si O O O O O O O Si O Si Si O O O Si O O Si O Si O Si O O O O Si O O Si O Si O O O O Si O O Si O O Si Si O O Si Si O Si Si O O O Hf O Hf O Hf Hf Hf Hf Hf O O O O O Hf O O O O O O O Hf O Hf O Hf O Hf O O Hf O Hf O Hf O O O Hf O O O O Hf O O O O O Hf O Hf Hf O O O Hf O Hf O O O O Hf O Hf O O O O Lu Lu O Lu O Lu O O Lu O O O Lu O O O O O Lu Lu", "tags": "01110110011110011111010011011001010100000110011000001100011110110000110111122212122222121112121122212221112212111122212212121121121111112222212111111111111111111111", "positions_angstrom": [[8.967, 6.445, 8.234], [4.89, 7.314, 14.959], [9.872, 7.384, 13.339], [5.117, 6.657, 9.856], [9.405, 0.626, 8.12], [1.722, 9.661, 18.044], [9.247, 4.937, 10.369], [9.169, 3.607, 6.365], [5.308, 5.463, 5.406], [2.194, 4.582, 13.141], [2.824, 10.002, 15.732], [6.708, 8.758, 11.254], [3.553, 6.637, 12.028], [7.286, 8.563, 7.997], [1.901, 3.538, 7.646], [1.762, 0.198, 16.751], [8.901, 0.047, 10.68], [2.034, 4.326, 9.092], [9.945, 10.306, 9.455], [2.954, 9.439, 9.784], [4.008, 9.13, 7.486], [3.616, 4.708, 9.206], [6.119, 5.39, 7.838], [0.86, 5.498, 8.907], [3.55, 0.884, 11.377], [7.559, 9.475, 12.468], [3.455, 10.267, 8.482], [7.798, 3.693, 12.189], [2.264, 10.223, 11.035], [6.698, 5.622, 6.287], [3.082, 10.198, 5.324], [0.866, 0.191, 10.237], [2.336, 0.606, 7.658], [9.168, 9.885, 12.158], [7.866, 4.524, 5.94], [10.306, 3.641, 12.456], [9.377, 0.523, 6.493], [7.292, 7.122, 5.931], [1.704, 3.716, 6.044], [3.676, 7.601, 5.191], [1.979, 0.696, 6.063], [2.204, 9.64, 12.505], [9.926, 8.446, 12.072], [3.804, 6.419, 7.37], [4.608, 0.813, 9.004], [1.438, 3.485, 12.197], [5.825, 2.237, 10.968], [8.884, 2.026, 6.04], [8.414, 7.812, 8.908], [9.402, 3.874, 7.95], [4.685, 5.792, 8.562], [0.396, 0.261, 5.915], [1.721, 3.574, 10.568], [9.086, 6.01, 12.792], [2.661, 4.949, 5.481], [9.754, 5.168, 8.855], [0.123, 4.007, 5.682], [0.8, 7.035, 13.91], [6.191, 3.365, 12.147], [5.537, 4.842, 11.802], [7.668, 7.849, 10.337], [7.172, 8.71, 6.363], [9.088, 4.632, 11.944], [1.774, 2.192, 13.187], [8.358, 9.813, 5.994], [4.127, 9.036, 5.87], [3.829, 6.07, 5.788], [2.122, 2.226, 5.487], [4.975, 6.338, 11.453], [5.001, 0.904, 10.564], [5.762, 9.239, 5.697], [9.778, 8.735, 9.026], [0.307, 1.589, 19.602], [7.211, 3.214, 18.31], [0.349, 0.533, 15.985], [3.709, 9.375, 22.275], [0.208, 5.494, 23.754], [1.956, 1.539, 23.378], [0.02, 8.409, 18.416], [7.204, 4.131, 22.285], [5.295, 5.905, 19.666], [1.957, 6.791, 23.383], [8.947, 5.541, 21.803], [7.209, 7.939, 23.809], [8.945, 0.29, 21.791], [0.207, 7.937, 23.805], [3.696, 9.729, 20.192], [0.207, 4.128, 22.28], [8.894, 9.796, 18.052], [8.792, 1.98, 18.004], [5.548, 9.769, 18.112], [5.46, 8.261, 21.994], [0.062, 8.441, 16.457], [1.956, 5.54, 21.799], [2.11, 4.239, 18.135], [2.401, 3.506, 14.942], [7.204, 2.686, 23.807], [7.206, 9.377, 22.275], [8.953, 3.015, 21.991], [8.905, 5.726, 19.65], [8.956, 8.261, 21.991], [0.206, 9.376, 22.276], [7.201, 0.244, 23.749], [2.274, 1.509, 17.646], [7.125, 8.373, 18.459], [0.172, 9.605, 20.135], [8.952, 1.54, 23.377], [5.455, 3.014, 21.993], [2.017, 0.379, 19.725], [5.458, 5.543, 21.801], [7.129, 1.7, 19.84], [7.197, 4.404, 20.052], [9.063, 9.602, 15.928], [5.429, 1.937, 17.883], [3.708, 0.241, 23.748], [1.958, 3.011, 21.988], [0.207, 2.684, 23.8], [8.926, 0.678, 19.622], [5.454, 0.291, 21.789], [3.707, 7.936, 23.805], [7.024, 6.939, 19.926], [1.957, 8.261, 21.991], [3.535, 6.792, 19.514], [5.458, 6.79, 23.387], [5.208, 4.511, 18.163], [3.744, 3.038, 18.469], [5.455, 1.537, 23.378], [8.823, 7.259, 18.28], [3.749, 4.286, 20.184], [0.199, 0.244, 23.748], [5.426, 0.498, 19.669], [9.79, 0.352, 13.222], [2.017, 5.54, 19.72], [8.872, 4.516, 18.087], [0.48, 6.781, 19.432], [3.662, 1.688, 19.888], [7.204, 5.494, 23.765], [8.956, 6.791, 23.387], [3.704, 2.683, 23.807], [3.707, 4.128, 22.282], [1.954, 0.288, 21.795], [5.623, 7.073, 17.709], [3.707, 5.493, 23.757], [3.434, 5.107, 15.486], [9.889, 1.918, 14.58], [6.58, 8.464, 14.216], [5.758, 9.959, 10.785], [3.373, 0.485, 13.806], [5.94, 7.578, 12.12], [2.807, 6.595, 13.917], [3.727, 2.111, 15.252], [5.269, 10.156, 14.638], [6.098, 1.826, 15.439], [6.734, 3.712, 16.251], [0.141, 4.38, 20.127], [0.624, 3.271, 15.773], [5.421, 5.474, 16.246], [8.818, 8.137, 14.372], [8.15, 0.933, 15.328], [7.165, 8.783, 16.258], [5.761, 2.697, 13.521], [7.22, 9.661, 20.107], [0.124, 3.185, 18.109], [4.636, 8.92, 16.458]]}, "structure_after_r2SCAN": {"cell_angstrom": [10.5, 10.5, 29.0], "elements": "O O Si O O O O Si O O O Si O O O Si O Si Si O O O O O O O Si O Si Si O O O Si O O Si O Si O Si O O O O Si O O Si O Si O O O O Si O O Si O O Si Si O O Si Si O Si Si O O O Hf O Hf O Hf Hf Hf Hf Hf O O O O O Hf O O O O O O O Hf O Hf O Hf O Hf O O Hf O Hf O Hf O O O Hf O O O O Hf O O O O O Hf O Hf Hf O O O Hf O Hf O O O O Hf O Hf O O O O Lu Lu O Lu O Lu O O Lu O O O Lu O O O O O Lu Lu", "tags": "01110110011110011111010011011001010100000110011000001100011110110000110111122212122222121112121122212221112212111122212212121121121111112222212111111111111111111111", "positions_angstrom": [[8.967, 6.445, 8.234], [4.453, 7.359, 14.773], [9.536, 7.356, 13.334], [5.072, 6.692, 9.828], [9.405, 0.626, 8.12], [1.159, 9.675, 17.936], [9.13, 4.934, 10.322], [9.169, 3.607, 6.365], [5.308, 5.463, 5.406], [1.855, 4.636, 13.032], [2.262, 10.042, 15.622], [6.579, 8.682, 11.198], [3.37, 6.599, 11.887], [7.286, 8.563, 7.997], [1.901, 3.538, 7.646], [1.191, 0.207, 16.652], [8.812, 0.05, 10.647], [2.026, 4.324, 9.08], [9.892, 10.31, 9.461], [2.885, 9.411, 9.732], [4.008, 9.13, 7.486], [3.61, 4.705, 9.197], [6.119, 5.39, 7.838], [0.86, 5.498, 8.907], [3.428, 0.819, 11.351], [7.346, 9.504, 12.399], [3.455, 10.267, 8.482], [7.61, 3.653, 12.178], [2.172, 10.168, 10.98], [6.698, 5.622, 6.287], [3.082, 10.198, 5.324], [0.806, 0.208, 10.207], [2.336, 0.606, 7.658], [8.961, 9.884, 12.138], [7.866, 4.524, 5.94], [10.099, 3.562, 12.302], [9.377, 0.523, 6.493], [7.292, 7.122, 5.931], [1.704, 3.716, 6.044], [3.676, 7.601, 5.191], [1.979, 0.696, 6.063], [2.032, 9.542, 12.426], [9.689, 8.434, 12.085], [3.804, 6.419, 7.37], [4.608, 0.813, 9.004], [1.231, 3.472, 12.084], [5.727, 2.165, 10.993], [8.884, 2.026, 6.04], [8.414, 7.812, 8.908], [9.402, 3.874, 7.95], [4.685, 5.792, 8.562], [0.396, 0.261, 5.915], [1.643, 3.534, 10.492], [8.857, 5.953, 12.74], [2.661, 4.949, 5.481], [9.754, 5.168, 8.855], [0.123, 4.007, 5.682], [0.464, 7.047, 13.936], [5.996, 3.343, 12.134], [5.369, 4.809, 11.719], [7.606, 7.82, 10.312], [7.172, 8.71, 6.363], [8.898, 4.592, 11.88], [1.614, 2.208, 13.052], [8.358, 9.813, 5.994], [4.127, 9.036, 5.87], [3.829, 6.07, 5.788], [2.122, 2.226, 5.487], [4.826, 6.312, 11.403], [4.905, 0.842, 10.586], [5.762, 9.239, 5.697], [9.762, 8.733, 9.043], [-0.286, 1.603, 19.438], [6.641, 3.234, 18.21], [-0.243, 0.539, 15.94], [3.086, 9.386, 22.115], [-0.416, 5.504, 23.595], [1.333, 1.549, 23.219], [-0.542, 8.414, 18.341], [6.582, 4.142, 22.125], [4.665, 5.925, 19.517], [1.334, 6.801, 23.223], [8.324, 5.552, 21.644], [6.586, 7.949, 23.65], [8.322, 0.301, 21.632], [-0.416, 7.947, 23.646], [3.102, 9.753, 20.02], [-0.416, 4.138, 22.121], [8.335, 9.794, 17.924], [8.195, 1.985, 17.842], [4.996, 9.82, 17.925], [4.837, 8.271, 21.835], [-0.447, 8.413, 16.384], [1.333, 5.551, 21.64], [1.524, 4.255, 17.946], [1.933, 3.562, 14.858], [6.581, 2.696, 23.648], [6.583, 9.387, 22.116], [8.33, 3.025, 21.832], [8.308, 5.742, 19.51], [8.333, 8.271, 21.832], [-0.417, 9.386, 22.117], [6.578, 0.254, 23.59], [1.702, 1.535, 17.501], [6.541, 8.384, 18.324], [-0.44, 9.637, 20.0], [8.33, 1.551, 23.218], [4.832, 3.025, 21.834], [1.444, 0.422, 19.591], [4.835, 5.553, 21.642], [6.546, 1.713, 19.709], [6.59, 4.42, 19.914], [8.575, 9.556, 15.844], [4.868, 1.965, 17.754], [3.085, 0.252, 23.588], [1.335, 3.022, 21.829], [-0.416, 2.695, 23.641], [8.344, 0.687, 19.477], [4.831, 0.302, 21.63], [3.084, 7.946, 23.646], [6.398, 6.945, 19.763], [1.334, 8.272, 21.831], [2.902, 6.802, 19.341], [4.835, 6.8, 23.228], [4.625, 4.54, 18.001], [3.162, 3.059, 18.293], [4.832, 1.547, 23.218], [8.248, 7.288, 18.182], [3.14, 4.3, 20.015], [-0.424, 0.254, 23.588], [4.839, 0.52, 19.514], [9.546, 0.368, 13.21], [1.409, 5.53, 19.564], [8.281, 4.546, 17.944], [-0.128, 6.781, 19.347], [3.078, 1.723, 19.728], [6.581, 5.505, 23.606], [8.333, 6.802, 23.228], [3.081, 2.694, 23.648], [3.084, 4.138, 22.122], [1.331, 0.299, 21.636], [4.998, 7.117, 17.555], [3.084, 5.504, 23.597], [2.967, 5.173, 15.378], [9.291, 1.93, 14.543], [6.132, 8.578, 14.128], [5.586, 9.851, 10.732], [2.936, 0.523, 13.776], [5.807, 7.516, 12.082], [2.48, 6.64, 13.748], [3.288, 2.205, 15.228], [4.78, 10.206, 14.588], [5.579, 1.817, 15.424], [6.234, 3.724, 16.148], [-0.46, 4.371, 19.956], [0.117, 3.277, 15.592], [4.954, 5.495, 16.1], [8.396, 8.075, 14.287], [7.587, 0.846, 15.172], [6.671, 8.714, 16.151], [5.469, 2.747, 13.498], [6.607, 9.674, 19.95], [-0.468, 3.201, 17.968], [4.061, 8.885, 16.356]]}, "run_times": ["melt and quench of 2 cells with the learned potential PET-MAD, 64 runs (164 atoms): 2,737 to 4,659 s each on 4 vCPUs (AMD EPYC, Intel Xeon).", "r²SCAN relaxation, 128 runs (164 atoms): 130 to 1,307 s each on 16 vCPUs (AMD EPYC, Intel Xeon).", "HSE06 single point, 4 runs (164 atoms): 473 to 563 s each on 16 vCPUs (AMD EPYC)."]}